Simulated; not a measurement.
{"formula": "C16H10N4O8Zn2", "space_group": "P2_1/c", "property": "electric field gradients and quadrupole couplings", "method": {"name": "r²SCAN+rVV10", "program": "dft", "known_error": "In our tests on 74 crystals, 83 quadrupole couplings of various elements lay typically 10% from the measured ones, and within 25% four times in five, though small ones can be far off."}, "notes": ["The gradients are for atoms at rest. Vzz is the tensor's principal value of largest size. A coupling is the size of eQVzz/h, for the isotope's tabulated quadrupole moment Q (Stone, IAEA, INDC(NDS)-0833, 2021). A site's number counts its element's sites in the structure's order.", "Our tests had no ²H, and no ¹⁴N in a molecule. Where water or a CH₃, NH₃ or NH₄ group turns, a measured coupling is an average, and can be far smaller.", "The remaining notes are on the crystal's structure and ground state.", "The gap in r²SCAN+rVV10 is typically 20 to 30% too narrow, by our tests."], "caution": "Some of these results are doubtful; see the notes after them.", "structure": {"cell": {"a": 11.819, "b": 8.272, "c": 8.983, "beta": 102.09}, "sites": [["Zn", "4e", 0.1228, 0.0537, 0.1276], ["C", "4e", 0.0661, 0.192, 0.8243], ["C", "4e", 0.17, 0.213, 0.4169], ["C", "4e", 0.197, 0.7092, 0.0703], ["C", "4e", 0.3141, 0.6728, 0.7557], ["C", "4e", 0.3427, 0.6663, 0.2655], ["C", "4e", 0.4244, 0.5802, 0.3808], ["C", "4e", 0.4248, 0.0888, 0.8904], ["C", "4e", 0.5014, 0.6671, 0.4922], ["O", "4e", 0.0224, 0.2409, 0.6947], ["O", "4e", 0.0344, 0.0719, 0.893], ["O", "4e", 0.2033, 0.0936, 0.3523], ["O", "4e", 0.2127, 0.2425, 0.0504], ["N", "4e", 0.2228, 0.6477, 0.6357], ["N", "4e", 0.2673, 0.5946, 0.1455], ["H", "4e", 0.1298, 0.6864, -0.029], ["H", "4e", 0.2641, 0.0242, 0.6154], ["H", "4e", 0.35, 0.5753, 0.8294], ["H", "4e", 0.3664, 0.1606, 0.8065], ["H", "4e", 0.5034, 0.7021, -0.0132]], "relaxed_in": "r²SCAN+rVV10", "starting_structure": "a measured one from the Crystallography Open Database"}, "values": {"sites": {"Zn": {"Vzz_1e21_V_per_m2": -2.98, "asymmetry": 0.56, "isotope": "67Zn", "quadrupole_coupling_size_MHz": 8.78, "highest_NQR_line_MHz": 2.5}, "C1": {"Vzz_1e21_V_per_m2": 3.64, "asymmetry": 0.38}, "C2": {"Vzz_1e21_V_per_m2": 3.72, "asymmetry": 0.27}, "C3": {"Vzz_1e21_V_per_m2": -2.41, "asymmetry": 0.12}, "C4": {"Vzz_1e21_V_per_m2": -2.05, "asymmetry": 0.04}, "C5": {"Vzz_1e21_V_per_m2": -2.26, "asymmetry": 0.65}, "C6": {"Vzz_1e21_V_per_m2": 2.27, "asymmetry": 0.62}, "C7": {"Vzz_1e21_V_per_m2": 2.59, "asymmetry": 0.19}, "C8": {"Vzz_1e21_V_per_m2": 2.57, "asymmetry": 0.24}, "O1": {"Vzz_1e21_V_per_m2": -12.2, "asymmetry": 0.36, "isotope": "17O", "quadrupole_coupling_size_MHz": 7.53, "highest_NQR_line_MHz": 2.2}, "O2": {"Vzz_1e21_V_per_m2": 9.75, "asymmetry": 0.96, "isotope": "17O", "quadrupole_coupling_size_MHz": 6.04, "highest_NQR_line_MHz": 1.61}, "O3": {"Vzz_1e21_V_per_m2": -11.4, "asymmetry": 0.55, "isotope": "17O", "quadrupole_coupling_size_MHz": 7.03, "highest_NQR_line_MHz": 2.0}, "O4": {"Vzz_1e21_V_per_m2": -10.6, "asymmetry": 0.7, "isotope": "17O", "quadrupole_coupling_size_MHz": 6.53, "highest_NQR_line_MHz": 1.81}, "N1": {"Vzz_1e21_V_per_m2": -4.82, "asymmetry": 0.5, "Vzz_axis": "at 52° to its shortest bond (to C)", "isotope": "14N", "quadrupole_coupling_size_MHz": 2.38, "highest_NQR_line_MHz": 2.08}, "N2": {"Vzz_1e21_V_per_m2": -4.49, "asymmetry": 0.31, "Vzz_axis": "at 89° to the line to its nearest atom, an H", "isotope": "14N", "quadrupole_coupling_size_MHz": 2.22, "highest_NQR_line_MHz": 1.84}, "H1": {"Vzz_1e21_V_per_m2": 2.71, "asymmetry": 0.1, "isotope": "2H", "quadrupole_coupling_size_MHz": 0.187, "highest_NQR_line_MHz": 0.145}, "H2": {"Vzz_1e21_V_per_m2": 3.22, "asymmetry": 0.15, "isotope": "2H", "quadrupole_coupling_size_MHz": 0.223, "highest_NQR_line_MHz": 0.175}, "H3": {"Vzz_1e21_V_per_m2": 3.02, "asymmetry": 0.1, "isotope": "2H", "quadrupole_coupling_size_MHz": 0.209, "highest_NQR_line_MHz": 0.162}, "H4": {"Vzz_1e21_V_per_m2": 2.82, "asymmetry": 0.08, "isotope": "2H", "quadrupole_coupling_size_MHz": 0.195, "highest_NQR_line_MHz": 0.15}, "H5": {"Vzz_1e21_V_per_m2": 2.92, "asymmetry": 0.07, "isotope": "2H", "quadrupole_coupling_size_MHz": 0.202, "highest_NQR_line_MHz": 0.155}}}, "ground_state": {"method": "r²SCAN+rVV10", "program": "dft", "energy_above_hull_meV_per_atom": 170, "magnetic_order": "none"}, "notes_on_the_results": {"notes": ["By Löwdin's projections, N1's p orbital along the axis of Vzz holds 1.55 electrons, and the two across it 1.24 each on average; N2's p orbital along the axis of Vzz holds 1.50 electrons, and the two across it 1.25 each on average. These counts move charge from anions to cations, so they compare only between sites with like neighbours, and to about 0.03 electron. In our tests such counts followed large changes of a gradient, but not always those of about 10%.", "Where the asymmetry is near 1, Vzz's sign and axis say little.", "The remaining notes are on the crystal's structure and ground state.", "Its volume ends 7% smaller and its cell's a ends 9% shorter than in the measured structure from which it began."]}, "run_times": {"this_property": ["r²SCAN+rVV10 single point with electric field gradients (80 atoms, 54 k-points): 40 s on 16 vCPUs (AMD EPYC).", "r²SCAN+rVV10 single point (80 atoms, 54 k-points): 57 s on 16 vCPUs (AMD EPYC).", "Together these used 26 vCPU-minutes."]}}